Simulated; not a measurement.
{"formula": "Ra3(AsO4)2", "space_group": "R-3m", "property": "spin–orbit splittings at the band edges", "method": {"name": "r²SCAN with spin–orbit coupling", "program": "dft", "known_error": "In our tests on 11 semiconductors with no atom heavier than tellurium, r²SCAN's split-off energies were typically 5% under the measured ones (in Carrier and Wei, arXiv:cond-mat/0403409), while its gaps are usually too narrow, and its spin splittings have had only one test against measurement (Sakano et al., arXiv:1205.3005)."}, "notes": ["The bands, and so the gap, were made self-consistent with spin–orbit coupling, with no atom moved.", "The crystal has an inversion, which with time reversal keeps every level twofold, so no band's spins are split.", "Coordinates of k are in the reciprocal axes of the conventional cell.", "The remaining notes are on the crystal's structure and ground state.", "Nearly all the compounds of Ra from which the hull is built are copies of like elements' compounds, so a missing competing phase is likelier than usual.", "The gap in r²SCAN is typically 20 to 30% too narrow, by our tests."], "structure": {"cell": {"a": 5.901, "c": 21.883}, "sites": [["Ra", "3a", 0, 0, 0], ["Ra", "6c", 0, 0, 0.2073], ["As", "6c", 0, 0, 0.4074], ["O", "6c", 0, 0, 0.3303], ["O", "18h", 0.1565, 0.8435, 0.5662]], "relaxed_in": "r²SCAN", "starting_structure": "a guess, made by putting other elements into another crystal's structure, with its cell estimated from like compounds, by learned potentials and a fit to DFT's volumes"}, "values": {"r²SCAN_gap_without_the_coupling_eV": 4.73, "r²SCAN_gap_with_the_coupling_eV": 4.7, "valence_top_at": "zone-boundary point k = (0, 0, 1.5)", "conduction_bottom_at": "Γ", "valence_spin_splitting_meV": 0, "valence_spin_splitting_coefficient_α_eV_Å": 0, "conduction_spin_splitting_meV": 0, "conduction_spin_splitting_coefficient_α_eV_Å": 0}, "ground_state": {"method": "r²SCAN", "program": "dft", "energy_above_hull_meV_per_atom": 0, "magnetic_order": "none"}, "notes_on_the_results": {"notes": ["Without the coupling, neither edge is a threefold level that lies clear of the other bands, so no split-off energy is given."]}, "run_times": {"this_property": ["r²SCAN+SOC single point with band energies (13 atoms, 50 k-points, with a search for the band edges over many further k-points): 79 s on 16 vCPUs (Intel Xeon)."]}}